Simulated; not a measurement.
{"formula": "Sr3Pt2Sn4", "space_group": "C2/m", "property": "Bader charges", "method": {"name": "r²SCAN, with Bader's analysis of the density", "program": "our DFT code", "known_error": "In our tests on over 100 crystals, our DFT code's and VASP's mean charges of an element differed by 0.01 e in the median, and by about 0.3 e at most, in perchlorates, where our DFT code's match a calculation with all the electrons."}, "notes": ["A Bader charge is not an oxidation state: in a salt it's usually smaller, and in an alloy it also counts how the atoms share the space.", "Our own script averages the atoms' charges, and gives any maximum of the density on a bond between two like atoms of a non-metal or metalloid to those atoms.", "Electrons between the atoms, as in an electride, count as an atom's unless the density has a maximum there.", "The values leave out spin–orbit coupling."], "values": {"mean_charges_e": {"Sr": 1.38, "Pt": -1.43, "Sn": -0.32}, "mean_basin_volumes_Å3": {"Sr": 19.1, "Pt": 32.3, "Sn": 30.2}}, "structure": {"cell": {"a": 11.646, "b": 4.748, "c": 9.403, "beta": 110.86}, "sites": [["Sr", "2a", 0, 0, 0], ["Sr", "4i", 0.3209, 0, 0.3724], ["Pt", "4i", 0.4016, 0, 0.7294], ["Sn", "4i", 0.0216, 0, 0.3477], ["Sn", "4i", 0.2587, 0, 0.9001]], "relaxed_in": "r²SCAN", "starting_structure": "a calculated one from the Alexandria database"}, "ground_state": {"method": "r²SCAN", "program": "our DFT code", "energy_above_hull_meV_per_atom": 39, "magnetic_order": "none"}, "notes_on_the_results": {"notes": ["The remaining notes are on the crystal's structure and ground state.", "Another structure of this formula, one from Alexandria in space group C2/m too but with its atoms arranged differently, lies 14 meV per atom below the crystal."]}, "run_times": {"this_property": ["Our DFT code, r²SCAN single point with Bader charges (9 atoms, 450 k-points): 14 s on 16 vCPUs (AMD EPYC)."]}}